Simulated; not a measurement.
{"formula": "BaMoO4", "space_group": "I4_1/a", "property": "the gap in a hybrid whose exact exchange follows the crystal's screening at every distance", "method": {"name": "a range-separated dielectric-dependent hybrid, starting from the crystal as relaxed in r²SCAN", "program": "dft", "run_in": "DD-RSH-CAM with spin–orbit coupling", "in_general": "DD-RSH-CAM (Chen et al., 2018, Phys. Rev. Materials 2, 073803) has full exact exchange at short range, and at long range a share 1/ε∞, by r²SCAN. Elements beyond Ni bring spin–orbit coupling, except beside some lanthanides. Zero-point motion is omitted. On 37 semiconductors without O or Cu, at measured cells, its mean error was 0.16 eV, and plain HSE06's 0.22. Many oxides' gaps are 0.5 to 1 eV too wide. The DFT code gives the permittivity, the screening and the levels. Our own scripts fit the range, and find the band edges, taking levels between the k-mesh's points from a like hybrid of shorter range.", "caveats": ["Where a band edge is made of d levels whose shell isn't full, DD-RSH-CAM's gap can be far too wide: by 1 to 3 eV in the monoxides from MnO to NiO (Liu et al., 2020, J. Phys.: Condens. Matter 32, 015502). In our tests it is 0.7 eV too wide in TiO₂, whose shell is empty, and in LiCoO₂, whose cobalt has no moment, it is 6.5 eV where HSE06 gives 4.2."]}, "notes": ["The DFT code calculated the crystal as relaxed in r²SCAN, with no atom moved, and made its orbitals self-consistent in the dielectric-dependent hybrid DD-RSH-CAM. Here its share of exact exchange falls from 100% at short range to 29.6% at long range, and the rest is PBE's. The share is half way down when two electrons are 0.35 Å apart.", "Where a band edge is made of d levels whose shell isn't full, DD-RSH-CAM's gap can be far too wide: by 1 to 3 eV in the monoxides from MnO to NiO (Liu et al., 2020, J. Phys.: Condens. Matter 32, 015502). In our tests it is 0.7 eV too wide in TiO₂, whose shell is empty, and in LiCoO₂, whose cobalt has no moment, it is 6.5 eV where HSE06 gives 4.2."], "values": {"band_gap_by_DD-RSH-CAM_in_eV": 7.44, "excess_of_the_least_direct_gap_over_the_band_gap_by_DD-RSH-CAM_in_eV": 0, "electronic_permittivity_by_r²SCAN": 3.38, "inverse_range_of_the_screening_in_Å⁻¹": 1.36}, "structure": {"origin_choice": 2, "cell": {"a": 5.615, "c": 12.761}, "sites": [["Ba", "4a", 0, 0.25, 0.125], ["Mo", "4b", 0, 0.25, 0.625], ["O", "16f", 0.1209, 0.0177, 0.7025]], "relaxed_in": "r²SCAN", "starting_structure": "a measured one from the Crystallography Open Database"}, "notes_on_the_results": {"notes": ["The share at long range is the inverse of the electronic permittivity, which by perturbation theory in r²SCAN is 3.38, the mean of the principal values 3.36, 3.38 and 3.38.", "The inverse range, μ = 1.36 Å⁻¹, is fitted to the screening, as calculated at 840 wavevectors in the random-phase approximation on r²SCAN's bands.", "Band gap in DD-RSH-CAM, with spin–orbit coupling: 7.44 eV, direct, at Γ. Without the coupling the band gap is 7.45 eV."]}, "run_times": {"this_calculation": ["r²SCAN DFPT permittivity and Born charges with their ground state (12 atoms, 4×4×4 k-mesh): 48 s on 16 vCPUs (Intel Xeon).", "RPA@r²SCAN dielectric matrix at one q-point with its ground state (12 atoms, 4 k-points, 839 empty bands, 150 eV screening cutoff): 25 s on 16 vCPUs (Intel Xeon).", "DD-RSH-CAM single point (12 atoms, 32 k-points): 44 s on 16 vCPUs (Intel Xeon).", "DD-RSH-CAM's screened stand-in single point with band energies (12 atoms, 32 k-points, bands at 3 k-points): 61 s on 16 vCPUs (AMD EPYC).", "r²SCAN+SOC single point with band energies (12 atoms, 32 k-points, with a search for the band edges over many further k-points): 50 s on 16 vCPUs (Intel Xeon).", "DD-RSH-CAM+SOC single point (12 atoms, 32 k-points): 2.3 min on 16 vCPUs (Intel Xeon).", "Together these used 98 vCPU-minutes."]}}